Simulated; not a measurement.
{"formula": "K3CaHP2O8", "space_group": "C2/m", "property": "Seebeck coefficient against doping and temperature", "of": {"carriers": "electrons"}, "method": {"name": "Boltzmann equation at a constant relaxation time, on HSE06's bands with spin–orbit coupling, as our own script fitted them to its levels and r²SCAN's", "program": "The DFT code and BoltzTraP2 26.3.1", "known_error": "In our only tests with gaps over 1 eV in r²SCAN, on three oxides and TiCoSb, whose gaps reach 2.2 eV, it fell short of all 14 measured coefficients, typically by a third."}, "notes": ["BoltzTraP2 interpolated the bands from 157 k-points that symmetry leaves distinct, and misses further points near the edges by about 1 meV.", "Each mass is that of one parabolic band with as many electrons and the same conductivity or Seebeck coefficient.", "The values without an axis are for grains of all orientations side by side. In so low a symmetry the axes are the conductivity's principal ones, which are found anew at each doping and temperature.", "While one sign of carrier conducts, the coefficient depends on how the relaxation time changes with energy, and not on its length. The second set of values has scattering in proportion to the density of states, which in doped crystals missed measurements by more, nearly always falling short, and sometimes had the wrong sign.", "The highest power factor is sought among the dopings of 10¹⁷ to 10²¹ per cm³ that give the coefficient the carriers' own sign, and leave the Fermi level within 0.5 eV of the gap.", "Doping only moves the Fermi level in the static crystal's bands, which is crude at 10²¹ per cm³. Phonon drag and polarons are left out, and whether the crystal can be so doped or so heated isn't calculated.", "The remaining notes are on the crystal's structure and ground state.", "The gap in r²SCAN is typically 20 to 30% too narrow, by our tests."], "caution": "Some of these results are doubtful; see the notes after them.", "values": {"net_doping_per_cm3": [1e+18, 1e+19, 1e+20, 1e+21], "seebeck_coefficient_microvolt_per_K": {"300 K": [-407, -216, -70, null], "600 K": [-497, -301, -126, null], "900 K": [-550, -353, -168, null]}, "seebeck_coefficient_with_scattering_by_density_of_states_microvolt_per_K": {"300 K": [-358, -173, -46, null], "600 K": [-449, -255, -90, null], "900 K": [-501, -305, -126, null]}, "seebeck_coefficient_by_axis_microvolt_per_K": {"best conducting": {"300 K": [-407, -216, -70, null], "600 K": [-496, -301, -126, null], "900 K": [-549, -352, -168, null]}, "second": {"300 K": [-407, -216, -70, null], "600 K": [-497, -301, -126, null], "900 K": [-550, -353, -169, null]}, "third": {"300 K": [-407, -216, -70, null], "600 K": [-497, -301, -126, null], "900 K": [-550, -353, -168, null]}}, "conductivity_over_relaxation_time_1e18_per_ohm_m_s": {"300 K": [0.055, 0.54, 5.3, null], "600 K": [0.053, 0.53, 5.2, null], "900 K": [0.052, 0.52, 5.1, null]}, "conductivity_over_relaxation_time_by_axis_1e18_per_ohm_m_s": {"best conducting": {"300 K": [0.057, 0.57, 5.5, null], "600 K": [0.056, 0.56, 5.4, null], "900 K": [0.054, 0.54, 5.3, null]}, "second": {"300 K": [0.054, 0.53, 5.2, null], "600 K": [0.052, 0.52, 5.1, null], "900 K": [0.051, 0.51, 5.0, null]}, "third": {"300 K": [0.053, 0.53, 5.1, null], "600 K": [0.052, 0.52, 5.1, null], "900 K": [0.051, 0.51, 5.0, null]}}, "fermi_level_above_the_conduction_band_bottom_eV": {"300 K": [-0.06, 0.01, 0.15, null], "600 K": [-0.17, -0.04, 0.13, null], "900 K": [-0.3, -0.12, 0.11, null]}, "conductivity_mass_in_electron_masses": {"300 K": [0.52, 0.52, 0.54, null], "600 K": [0.53, 0.53, 0.54, null], "900 K": [0.54, 0.54, 0.55, null]}, "seebeck_mass_in_electron_masses": {"300 K": [0.51, 0.51, 0.52, null], "600 K": [0.51, 0.51, 0.52, null], "900 K": [0.52, 0.52, 0.52, null]}, "highest_power_factor_over_relaxation_time_1e10_W_per_m_K2_s": {"300 K": 3.0, "600 K": 8.3, "900 K": 15}, "doping_at_that_power_factor_per_cm3": {"300 K": 3e+19, "600 K": 9e+19, "900 K": 2e+20}, "seebeck_coefficient_at_that_power_factor_microvolt_per_K": {"300 K": -130, "600 K": -131, "900 K": -134}, "gap_of_these_bands_eV": 6.91}, "structure": {"cell": {"a": 9.881, "b": 5.725, "c": 7.398, "beta": 94.57}, "sites": [["K", "2a", 0, 0, 0], ["K", "4i", 0.331, 0, 0.3125], ["Ca", "2c", 0, 0, 0.5], ["H", "2b", 0, 0.5, 0], ["P", "4i", 0.3396, 0, 0.7529], ["O", "4i", 0.1847, 0, 0.7204], ["O", "4i", 0.3789, 0, 0.9627], ["O", "8j", 0.099, 0.2801, 0.3281]], "relaxed_in": "r²SCAN", "starting_structure": "a calculated one from the Materials Project"}, "ground_state": {"method": "r²SCAN", "program": "dft", "energy_above_hull_meV_per_atom": 0, "magnetic_order": "none"}, "notes_on_the_results": {"notes": ["The bands are r²SCAN's, corrected by a fit to HSE06's own levels at 49 k-points. Near the edges the fit misses a point that is left out of it by about 1 meV, on average.", "The bands have a gap of 6.91 eV, against a gap of 5.85 eV in r²SCAN with spin–orbit coupling.", "Within 0.3 eV of their bottom, the conduction bands have minima at Γ (one valley).", "A null Seebeck coefficient at one doping is where the Fermi level would lie over 0.5 eV beyond the gap, which wasn't calculated."]}, "run_times": {"this_property": ["r²SCAN+SOC single point with band energies, 4 runs (15 atoms, 48 k-points): from 11 s (bands at 8 k-points) to 29 s (bands at 87 k-points) on 16 vCPUs (AMD EPYC), summing to 70 s.", "Gaussian-process model of a hybrid's correction to the bands, 3 runs: 1 to 2 s each on 4 vCPUs (AMD EPYC), summing to 4 s.", "HSE06+SOC single point with band energies, 2 runs (15 atoms, 18 k-points, light settings): 60 s (bands at 18 k-points) and 64 s (bands at 23 k-points) on 16 vCPUs (AMD EPYC).", "BoltzTraP2, band interpolation and Boltzmann transport (15 atoms, 7 bands, 157 irreducible k-points): 4 s on 4 vCPUs (AMD EPYC).", "BoltzTraP2, band interpolation and search for valleys (15 atoms, 7 bands, 157 irreducible k-points): 2 s on 4 vCPUs (AMD EPYC).", "Together these used 52 vCPU-minutes."]}}